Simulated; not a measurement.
{"formula": "WMo", "space_group": "Fd-3m", "property": "orbital make-up of the electronic states", "method": {"name": "r²SCAN, with Löwdin's projections of the states", "program": "our DFT code", "known_error": "In our tests on 61 crystals, our DFT code and VASP agreed within 0.05 eV on a centre and 1 point on a share nine times in ten, but another choice of orbitals often changes a share by 10 to 60% of itself, and typically moves a centre by 0.1 eV, or by 0.3 for an early metal's d and 0.7 for a metal's p."}, "notes": ["Our DFT code projects the states on free atoms' orbitals, made orthogonal by Löwdin's method, and our own script averages over energy, so counts and shares are approximate.", "A shell's centre is the mean energy of the middle 80% of its filled states, over all its element's atoms, and its marks are the means around their 10% and 90% points. Its count includes its share of the bonds, so a formally empty shell has one too.", "Energies are from the Fermi level, and states are counted down to −17 eV. A shell may have gaps between its marks, so its centre is a mean and needn't be a level. Weight in a distant band can pull a mark far out, and the centre too.", "Densities of states are of both spins, and are converged to about 5%, except beside narrow peaks and in dips. Those at the Fermi level are averaged over about 0.1 eV, so beside a steep edge they take in its tail.", "The rest of the states lies in shells that aren't named, such as most elements' outer s, or in no orbital, as between the atoms. Most metals' empty p shells aren't projected on, so their neighbours' counts and shares take in part of that weight.", "These states are calculated without spin–orbit coupling, which would split W 5d."], "structure": {"origin_choice": 2, "cell": {"a": 6.32}, "sites": [["W", "8a", 0.125, 0.125, 0.125], ["Mo", "8b", 0.375, 0.375, 0.375]], "relaxed_in": "r²SCAN", "starting_structure": "an ordered model of a disordered alloy, made by putting other elements into a structure from the Materials Project or the Crystallography Open Database and relaxing it with the learned potential PET-OMat"}, "values": {"filled_shells": {"W 5d": {"electrons_per_atom": 4.9, "centre_eV": -3.11, "lower_mark_eV": -5.0, "upper_mark_eV": -1.2}, "Mo 4d": {"electrons_per_atom": 5.2, "centre_eV": -3.11, "lower_mark_eV": -5.2, "upper_mark_eV": -1.2}}, "states_at_the_fermi_level_per_eV_per_atom": 0.51, "mean_states_per_eV_per_atom_in_ranges_from_the_fermi_level": {"−1.5 to 0 eV": 0.49, "−0.3 to 0 eV": 0.41, "0 to 0.3 eV": 0.5, "0 to 1.5 eV": 0.83}, "shares_at_the_fermi_level_percent": {"Mo 4d": 43, "W 5d": 42, "the rest": 15}, "states_at_the_fermi_level_per_eV_per_atom_of_its_element": {"W 5d": 0.42, "Mo 4d": 0.44}}, "ground_state": {"method": "r²SCAN", "program": "our DFT code", "energy_above_hull_meV_per_atom": 7, "magnetic_order": "none"}, "notes_on_the_results": {"notes": ["Within 1.5 eV of the Fermi level the density of states, per eV and atom and averaged over about 0.1 eV, is highest (1.16) at +1.35 eV. Within 1.5 eV of the Fermi level it is lowest (0.38) at −0.25 eV.", "The remaining notes are on the crystal's structure and ground state.", "The crystal lies 7 meV per atom above another structure of this formula, one from OQMD in space group Pm-3m."]}, "run_times": {"this_property": ["Our DFT code, r²SCAN single point with density of states (4 atoms, 10×10×10 k-mesh, 18×18×18 k-mesh for the density of states): 12 s on 4 vCPUs (AMD EPYC)."]}}